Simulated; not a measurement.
{"formula": "Ir2CuAl4", "space_group": "R-3m", "property": "relaxed structure and formation energy", "method": {"name": "r²SCAN", "program": "our DFT code", "known_error": "On alloys and other crystals with few anions or none in our tests, it missed measured formation enthalpies by 0.05 eV per atom and volumes by 1.5% on average. Its competing phases and elements may have used any of our builds. Put on one zero, their energies agreed within 0.13 meV per atom in nine of ten, but about one magnetic run in fifty ended in another state."}, "notes": ["A learned potential took the relaxation's first steps, and DFT finished it. No distortion of lower symmetry was looked for, except any that an order of spins or orbitals brings, so the crystal may be unstable against one.", "The values with spin–orbit coupling rest on a further run, with no atom moved. All the others leave it out. In our tests on six compounds, our DFT code and VASP differed by 0.01 eV per atom on average in the coupling's effect on the formation energy.", "The hull is built from a list of measured and predicted phases of these elements, in the same method. Most of those were relaxed by a learned potential and then loosely by DFT, which in a few left the potential's cell as it was.", "In our tests the cohesive energies of 22 transition metals missed by 0.4 eV per atom on average, and a compound carries its elements' errors in proportion.", "The states at the Fermi level are averaged over about 0.1 eV.", "A label such as Al1 counts that element's sites, in the structure's order.", "The formation energy is relative to fcc Ir, fcc Cu and fcc Al.", "Our list of phases has no other structure of this formula, so none was compared."], "values": {"formation_energy_eV_per_atom": -0.771, "energy_above_hull_meV_per_atom": 20, "cohesive_energy_eV_per_atom": 5.41, "band_gap_eV": 0.0, "states_at_fermi_level_per_eV_per_atom": 0.21, "unenhanced_sommerfeld_coefficient_mJ_per_K2_per_mol_of_atoms": 0.5, "density_g_per_cm3": 9.03, "volume_Å3_per_atom": 14.61, "magnetic_order": "none", "formation_energy_with_spin_orbit_eV_per_atom": -0.757, "band_gap_with_spin_orbit_eV": 0.0, "states_at_fermi_level_with_spin_orbit_per_eV_per_atom": 0.18, "dimensions_of_bonding": 3, "is_polar": false, "nearest_neighbours_Å": {"Ir–Al": 2.48, "Cu–Al": 2.61}, "neighbours": {"Ir": "8 Al at 2.48 to 2.65 Å and 3 Cu at 2.88 Å", "Cu": "8 Al (2 at 2.61 and 6 at 2.66 Å) and 6 Ir at 2.88 Å", "Al1": "4 Ir (1 at 2.50 and 3 at 2.65 Å), 1 Cu at 2.61 Å and 6 Al (3 at 2.83 and 3 at 2.87 Å)", "Al2": "4 Ir (3 at 2.48 and 1 at 2.62 Å), 3 Cu at 2.66 Å and 3 Al at 2.87 Å"}, "shortest_distances_of_other_pairs_Å": {"Ir–Ir": 3.94}, "lowest_mixture_of_other_formulas": [{"formula": "IrCuAl2", "space_group": "Cmme", "share_of_atoms": 0.571, "formation_energy_eV_per_atom": -0.723, "structure_is_from": "the Materials Project"}, {"formula": "IrAl2", "space_group": "Cmcm", "share_of_atoms": 0.429, "formation_energy_eV_per_atom": -0.881, "structure_is_by_analogy": true}], "energy_above_that_mixture_meV_per_atom": 20}, "structure": {"cell": {"a": 4.211, "c": 19.974}, "sites": [["Ir", "6c", 0, 0, 0.2558], ["Cu", "3a", 0, 0, 0], ["Al", "6c", 0, 0, 0.1305], ["Al", "6c", 0, 0, 0.3871]], "relaxed_in": "r²SCAN", "before_relaxation": {"source": "a calculated one from the Alexandria database", "space_group": "R-3m", "cell": {"a": 4.244, "c": 20.16}, "sites": [["Ir", "6c", 0, 0, 0.2556], ["Cu", "3a", 0, 0, 0], ["Al", "6c", 0, 0, 0.1306], ["Al", "6c", 0, 0, 0.3873]]}}, "notes_on_the_results": {"notes": ["The relaxed crystal is itself among the listed phases, one from Alexandria.", "No lower state came from starting with parallel spins."]}, "run_times": {"relaxation_and_ground_state": ["The learned potential PET-MAD, first guess at the structure, which DFT may not use (7 atoms): 13 s on 4 vCPUs (Intel Xeon).", "Our DFT code, r²SCAN single point, 5 runs (7 atoms): from 4 s (108 k-points, spin-polarised) to 8 s (338 k-points, spin-polarised, light settings) on 4 vCPUs (AMD EPYC), summing to 30 s.", "Our DFT code, r²SCAN relaxation (7 atoms, 392 k-points, 5 steps): 7 s on 4 vCPUs (AMD EPYC).", "Our DFT code, r²SCAN single point with band energies (7 atoms, 500 k-points, bands at 213 k-points): 11 s on 4 vCPUs (AMD EPYC).", "Our DFT code, r²SCAN single point with density of states (7 atoms, 196 k-points, 1,568-point k-mesh for the density of states): 6 s on 4 vCPUs (AMD EPYC).", "Our DFT code, r²SCAN+SOC single point with density of states (7 atoms, 196 k-points, 1,568-point k-mesh for the density of states): 16 s on 16 vCPUs (Intel Xeon).", "Together these used 8.7 vCPU-minutes."]}}